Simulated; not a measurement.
{"formula": "YbTcSi2O7", "space_group": "C2", "property": "electric field gradients and quadrupole couplings", "method": {"name": "r²SCAN", "program": "dft", "known_error": "In our tests on 74 crystals, none a known magnet or with a U, 83 quadrupole couplings lay typically 10% from the measured ones, but small ones can be far off, and in four salts with nearly degenerate d orbitals Fe's Mössbauer splittings were mostly 1.6 to 3 times too large."}, "notes": ["The gradients are for atoms at rest. Vzz is the tensor's principal value of largest size. A coupling is the size of eQVzz/h, for the isotope's tabulated quadrupole moment Q (Stone, IAEA, INDC(NDS)-0833, 2021). A site's number counts its element's sites in the structure's order.", "Spin–orbit coupling is left out, which can move the gradients at and beside Yb. In our tests it moved some heavy elements' by next to nothing, and Bi's in Bi₂Se₃ by over half.", "The gradients are those of the magnetic state, whose order, uneven filling of the orbitals or slight distortion can give a site a gradient or an asymmetry that the structure's symmetry forbids. Where it makes a site's atoms differ, the largest is given. An NQR line leaves out the hyperfine field of that order, which would split it.", "The remaining notes are on the crystal's structure and ground state.", "r²SCAN binds trivalent Yb too weakly, by about 0.6 eV for each Yb atom beyond its usual error, and divalent YbCl₂ by 0.4, in our tests against measurement. It also puts Yb's filled 4f levels too high, which narrows the gap of a compound of divalent Yb or closes it.", "Beside the open 4f shell of trivalent Ce, Eu or Yb, the gap in r²SCAN usually opens at the 4f levels, and was 4 to 8 times too narrow in our tests on five oxides.", "r²SCAN can choose the wrong magnetic order, or give one to a crystal that really has none."], "caution": "Some of these results are doubtful; see the notes after them.", "structure": {"cell": {"a": 6.719, "b": 8.471, "c": 4.653, "beta": 100.6}, "sites": [["Yb", "2a", 0, 0, 0], ["Tc", "2a", 0, 0.6196, 0], ["Si", "4c", 0.2149, 0.2888, 0.4165], ["O", "2b", 0, 0.2296, 0.5], ["O", "4c", 0.1252, 0.7979, 0.2768], ["O", "4c", 0.1993, 0.4525, 0.2356], ["O", "4c", 0.2325, 0.642, 0.785]], "relaxed_in": "r²SCAN", "starting_structure": "a calculated one from the Open Quantum Materials Database"}, "values": {"sites": {"Yb": {"Vzz_1e21_V_per_m2": null}, "Tc": {"Vzz_1e21_V_per_m2": 3.38, "asymmetry": 0.14, "isotope": "99Tc", "quadrupole_coupling_size_MHz": 10.5, "highest_NQR_line_MHz": 1.75}, "Si": {"Vzz_1e21_V_per_m2": 2.1, "asymmetry": 0.88}, "O1": {"Vzz_1e21_V_per_m2": 7.63, "asymmetry": 0.31, "Vzz_axis": "at 18° to its shortest bond (to Si)", "isotope": "17O", "quadrupole_coupling_size_MHz": 4.72, "highest_NQR_line_MHz": 1.39}, "O2": {"Vzz_1e21_V_per_m2": 7.42, "asymmetry": 0.66, "Vzz_axis": "at 28° to its shortest bond (to Si)", "isotope": "17O", "quadrupole_coupling_size_MHz": 4.59, "highest_NQR_line_MHz": 1.29}, "O3": {"Vzz_1e21_V_per_m2": 7.49, "asymmetry": 0.73, "Vzz_axis": "at 20° to its shortest bond (to Si)", "isotope": "17O", "quadrupole_coupling_size_MHz": 4.64, "highest_NQR_line_MHz": 1.28}, "O4": {"Vzz_1e21_V_per_m2": 6.43, "asymmetry": 0.49, "Vzz_axis": "at 23° to its shortest bond (to Si)", "isotope": "17O", "quadrupole_coupling_size_MHz": 3.98, "highest_NQR_line_MHz": 1.14}}}, "ground_state": {"method": "r²SCAN", "program": "dft", "energy_above_hull_meV_per_atom": 72, "magnetic_order": "antiferromagnetic"}, "notes_on_the_results": {"notes": ["In 10²¹ V/m², Vzz comes out as +22.6 (asymmetry 0.92) at Yb. That isn't given as a value, since the f shell may be partly filled, and this calculation can't be relied on for which of its orbitals are filled.", "By Löwdin's projections, O1's p orbital along the axis of Vzz holds 1.60 electrons, and the two across it 1.79 each on average; O2's p orbital along the axis of Vzz holds 1.58 electrons, and the two across it 1.76 each on average; O3's p orbital along the axis of Vzz holds 1.59 electrons, and the two across it 1.77 each on average. These counts move charge from anions to cations, so they compare only between sites with like neighbours, and to about 0.03 electron. In our tests an imbalance of under 0.2 electron followed the gradient poorly.", "Where the asymmetry is near 1, Vzz's sign and axis say little."]}, "run_times": {"this_property": ["r²SCAN single point with electric field gradients (22 atoms, 192 k-points, spin-polarised): 2.2 min on 16 vCPUs (Intel Xeon).", "r²SCAN single point (22 atoms, 192 k-points, spin-polarised): 94 s on 16 vCPUs (Intel Xeon).", "Together these used 60 vCPU-minutes."]}}